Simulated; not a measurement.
{"formula": "Tl2AgCeCl6", "space_group": "P2_1/c", "property": "magnetic ground state among collinear orders", "method": {"name": "r²SCAN+U (U = 1 eV on Ce)", "program": "dft", "known_error": "On oxides and halides of Ce and uranium we have tested it on only two measured magnets, which are too few to give its error."}, "notes": ["The moments are spins alone, and a site's is that within a sphere whose radius is about 0.4 of its atom's shortest bond.", "The values with spin–orbit coupling rest on a further run, with no atom moved and the spins started along c. All the others leave it out. A small change in Ce's spin doesn't show that the coupling matters little.", "The electrons with a U may settle in several states, and this is the lowest that a search found in this cell. The moment on Ce is the spin alone, without the orbital moment, which opposes the spin and is usually larger.", "In our tests on UO₂, CeO₂ and CeF₃, the gap in r²SCAN+U was about 1 to 3 eV too narrow (against the measured gaps in Chen and Kaltsoyannis, J. Phys. Chem. C 126, 11426, 2022; Lukens et al., Chemical Science, 2023; and Itoh et al., Journal of Luminescence, 2009)."], "caution": "Some of these results are doubtful; see the notes after them.", "values": {"magnetic_order": "ferromagnetic", "kind_of_order_is_decided_in_this_method": false, "net_moment_μB_per_formula_unit": 1.0, "magnetisation_T": 0.039, "site_moments_μB": {"Ce": 0.99}, "with_spin_orbit": {"sizes_of_spin_moments_μB": {"Ce": 0.98}, "net_spin_moment_μB_per_formula_unit": 0.99}, "without_it_on_the_same_k_points": {"sizes_of_spin_moments_μB": {"Ce": 0.99}, "net_spin_moment_μB_per_formula_unit": 1.0}, "list_of_orders": [{"order": "spins opposed in none of the Ce–Ce pairs at 7.29 Å and all at 7.43 Å", "energy_meV_per_magnetic_atom": -0.2}, {"order": "spins opposed in none of the Ce–Ce pairs at 7.29 Å and half at 7.43 Å", "energy_meV_per_magnetic_atom": -0.2}, {"order": "parallel spins", "energy_meV_per_magnetic_atom": 0}, {"order": "spins opposed in all of the Ce–Ce pairs at 7.29 Å and half at 7.43 Å", "energy_meV_per_magnetic_atom": 0.0}]}, "structure": {"cell": {"a": 7.292, "b": 7.739, "c": 12.68, "beta": 123.79}, "sites": [["Tl", "4e", 0.2211, 0.075, 0.7471], ["Ag", "2a", 0, 0, 0], ["Ce", "2d", 0.5, 0, 0.5], ["Cl", "4e", 0.1429, 0.1936, 0.4528], ["Cl", "4e", 0.2612, 0.6991, 0.4519], ["Cl", "4e", 0.3474, 0.0222, 0.2465]], "relaxed_in": "r²SCAN+U (U = 1 eV on Ce)", "starting_structure": "a calculated one from the Alexandria database"}, "ground_state": {"method": "r²SCAN+U", "program": "dft", "energy_above_hull_meV_per_atom": 34}, "notes_on_the_results": {"notes": ["By their coarse meshes of k-points, the list's energies can be several meV off.", "The magnetic order is undecided, since the lowest states are too close to rank with confidence. One of them has opposed spins and no net moment, and the values are for another. The spins lie 7.3 Å or more apart and hardly couple, so they would be paramagnetic at all but the lowest temperatures.", "This is the lowest state found from seven collinear starts. The list's distances and energies, per Ce, are from rougher runs with fewer k-points, on the structure relaxed from parallel spins. With the full k-points, and relaxed only where that promised a gain, the best other state lies within 0.1 meV per Ce of it. The list leaves out further states, from 0.0 up."]}}